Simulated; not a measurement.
{"title": "HF splitting its H–F bond over InF₃ and O, with a second HF as the proton's relay, on fluorinated bixbyite In₂O₃(111), with 10.1 F per nm², at site 2", "sort": "a cation's further halogenation", "process": "chemical etching, by neutral molecules or atoms in a vacuum, with no ions, light or solvent", "equation": "*InF₃ + *O + HF(g) + HF(g) → *InF₃–F + *O–H + HF(g)", "notation": "A star marks an atom that is bound to the rest of the solid, a dot a dangling bond, and (g) one molecule or atom in the gas. A cation is written with every halogen that touches it, shared ones included, and without its other anions, so that isn't its valence.", "surface": "fluorinated bixbyite In₂O₃(111), with 10.1 F per nm².", "molecules": ["HF, hydrogen fluoride"], "series": [{"series": "A molecule parts over two of the surface's atoms (the etchant: HF; the surface: fluorinated bixbyite In₂O₃(111), with 10.1 F per nm²; the site: 2; the cation's halogens: F₃; the atoms to which its halves are drawn: In and O)", "what_changes": "the proton's relay", "here": "HF"}, {"series": "A molecule parts over two of the surface's atoms (the etchant: HF; the proton's relay: HF; the cation's halogens: F₃; the atoms to which its halves are drawn: a cation and O)", "what_changes": "the surface and its site", "here": "fluorinated bixbyite In₂O₃(111), with 10.1 F per nm²; site 2, In and O"}], "method": {"slab": "The slab was cut from the bulk crystal, with 3 trilayers, of which the lowest is held. Some of the top layer's O were each exchanged for two F, at places that were sought with the learned potential PET-MAD and ranked in r²SCAN+rVV10. That layer is a disordered oxyfluoride, with one F in nine below the plane of its In. Its back is bare and relaxed. For this record DFT relaxed all but the 40 held atoms of the slab's 129 (In₄₈O₆₃F₁₈), in a periodic cell of 14.32 by 14.32 Å at 120° (1.78 nm²) that is 25 Å high. The cell's sides and the held atoms' places were set beforehand, with our DFT code, another plane-wave PAW code.", "dft": "Plane-wave PAW DFT in VASP 6.6.1, with a cutoff of 500 eV, the Γ point alone, Gaussian smearing of 0.01 eV and a dipole correction. Each gas is one molecule in a box, at the same cutoff. The PAW datasets are VASP's F_GW_new, H_GW, In_d and O_GW_new, whose projectors are applied in real space on slabs. Structures were converged on r²SCAN+rVV10's own forces, to 0.03 eV/Å unless a doubt says otherwise, by our optimiser, in which a learned potential only chooses the next point. Each energy is then a single point from a fresh start, with its total moment held at a whole number. Where a closed shell on a slab had orbitals that polarise easily, or a narrow gap, a start with opposed moments was tried too, and a triplet if that won, if the gap was narrow or, in r²SCAN+rVV10, if one atom had filled and empty levels close together. A molecule with a small gap was tried at other total moments. Other methods began from r²SCAN+rVV10's moments, and on a slab kept an open shell's total. The lowest state is given, and that search can miss a lower one. The values in HSE06-D3(BJ), rev-vdW-DF2 and RPBE are such single points on r²SCAN+rVV10's structures, and not those methods' own minima or saddles. RPBE has no dispersion term, so can put a state that dispersion binds, as it does a large adsorbed molecule, far too high. Short launches in RPBE start each run, seed its spins, and print the charges of r²SCAN+rVV10's orbitals, which they then hold still. Their energies and forces, of which VASP can warn, aren't used. HSE06's exact exchange is on VASP's coarser grid (PRECFOCK = Fast), which by an estimate puts about 1% of such cases off by 0.02 to 0.05 eV, or over 10% of a small value.", "search": "Paths were searched with the potential PET-MAD (PET-MAD-S 1.6, learned from r²SCAN without spin), with D3(BJ) added. From 3 choices of reacting atoms it relaxed 179 poses with the bonds half made, tried to climb from 26 of them to saddles, and drove the bonds from 16 other starts, and found 6 paths, repeats included. One of the lowest paths was then tried in DFT. Each saddle has a negative curvature in DFT, and was followed down on both sides. A lower path, or another reaction altogether, may exist. Any barrier between the gas and the path's start wasn't searched for in DFT. Beside those counts, a second search from 38 new starts, with another learned potential, offered DFT no further path. The lowest product was also sought by a second search, from new starts.", "zero_point_terms": "They are harmonic, from the vibrations of 14 atoms at and around the reacting bonds, with all the others held. DFT's are from central differences of 0.03 Å, which soften the turning of an X–H, so that a free H₂'s or HF's reads up to about 200i cm⁻¹. "}, "known_errors": ["This sort of step hasn't been checked against measurements. Where 17 saddles from the same search were set against experiments, mostly for small molecules on silicon and metals, r²SCAN+rVV10's energy from the gas was off by 0.38 eV on average (70% of their mean size), and too low in 16. These checks, and any counts of repeated searches, are from calculations in our DFT code, another code. The quickest 26 of 28 steps that were searched afresh in both codes had the same sort of outcome, though in one a search found only a part of the path. Their r²SCAN+rVV10 barriers and other energies differed by a mean 0.018 eV (under 2%), and by at most 0.05 eV but for two reaction energies (0.13 and 0.28 eV), whose searches probably found different products. The other 2 weren't compared.", "In a random 44 steps with a whole barrier, a harder search from another seed moved that by a mean 0.04 eV (3%), and lowered no highest saddle by over 0.05 eV, but in two it found only a barrier 0.3 or 0.5 eV (5 or 48%) higher. Of eight with a partial or stray path, it lowered one by 1.05 eV (75% of those barriers' mean). Of 11 with no barrier, it gave a saddle in one. ", "Energies are electronic ones, extrapolated to no smearing, with no zero-point, thermal or entropy terms and no spin–orbit coupling. They hold for this slab and coverage, and the slab's size wasn't varied for this case."], "doubts": ["Some of these results are doubtful; see the notes after them."], "reacting_bonds": {"mechanism_searched": "The molecule's F goes to In. Its H goes to O. The proton goes by way of a second HF, which takes it and gives up one of its own.", "site_and_mechanism": "over two bonded atoms", "bonds_to_form": ["In108–F130", "F132–H131", "O84–H133"], "bonds_to_break": ["F130–H131", "F132–H133"], "bonds_free_to_break_or_stay": ["In108–O84"]}, "outcome": "One saddle was found on the path. The step's largest rise is from the adsorbed complex to the products apart.", "values": [{"quantity": "barrier, for a later part of the step", "definition": "The energy of the saddle less that of the adsorbed complex. The path itself starts 0.39 eV above the latter, and no barrier between those two was calculated.", "eV": {"r²SCAN+rVV10": 1.22, "HSE06-D3(BJ)": 1.25, "rev-vdW-DF2": 1.09, "RPBE": 0.73}, "agreement": "The slab's 3 methods with dispersion span 0.16 eV, or 13% of r²SCAN+rVV10's value.", "zero_point_term_to_add_eV": {"r²SCAN+rVV10": 0.02}}, {"quantity": "saddle's energy from the gas, for a later part of the step", "definition": "The energy of the saddle less that of the reactants apart. It's negative where the saddle lies below the gas's level.", "eV": {"r²SCAN+rVV10": -0.39, "HSE06-D3(BJ)": -0.01, "rev-vdW-DF2": -0.22, "RPBE": 0.26}, "agreement": "The slab's 3 methods with dispersion agree on the sign, and span 0.38 eV, or 97% of r²SCAN+rVV10's value. RPBE, without dispersion, has the opposite sign to r²SCAN+rVV10.", "zero_point_term_to_add_eV": {"r²SCAN+rVV10": 0.14}}, {"quantity": "reverse barrier, for a part of the step", "definition": "The energy of the saddle less that of the path's end.", "eV": {"r²SCAN+rVV10": 0.41, "HSE06-D3(BJ)": 0.56, "rev-vdW-DF2": 0.37, "RPBE": 0.52}, "agreement": "The slab's 3 methods with dispersion span 0.19 eV, or 46% of r²SCAN+rVV10's value.", "zero_point_term_to_add_eV": {"r²SCAN+rVV10": -0.05}}, {"quantity": "largest rise", "definition": "Each method's own largest rise from one state to a later one, between the reactants and the products, among the states that it calculated. In r²SCAN+rVV10 it's from the adsorbed complex to the products apart.", "eV": {"r²SCAN+rVV10": 1.29, "HSE06-D3(BJ)": 1.25, "rev-vdW-DF2": 1.16, "RPBE": 0.73}, "agreement": "The slab's 3 methods with dispersion span 0.13 eV, or 10% of r²SCAN+rVV10's value.", "zero_point_term_to_add_eV": {"r²SCAN+rVV10": -0.01}}, {"quantity": "adsorption energy", "definition": "The energy of the adsorbed complex less that of the reactants apart. It's negative where the gas binds, before it reacts. Only places near the reacting sites were searched.", "eV": {"r²SCAN+rVV10": -1.61, "HSE06-D3(BJ)": -1.25, "rev-vdW-DF2": -1.3, "RPBE": -0.47}, "agreement": "The slab's 3 methods with dispersion agree on the sign, and span 0.36 eV, or 22% of r²SCAN+rVV10's value. RPBE, without dispersion, has the same sign as r²SCAN+rVV10.", "zero_point_term_to_add_eV": {"r²SCAN+rVV10": 0.12}}, {"quantity": "reaction energy", "definition": "The energy of the products apart less that of the reactants apart. It's negative where the step releases energy. The surface after was relaxed from this path's end, and may not be in its lowest form.", "eV": {"r²SCAN+rVV10": -0.32, "HSE06-D3(BJ)": -0.26, "rev-vdW-DF2": -0.14, "RPBE": 0.05}, "agreement": "The slab's 3 methods with dispersion agree on the sign, and span 0.18 eV, or 56% of r²SCAN+rVV10's value. RPBE, without dispersion, has the opposite sign to r²SCAN+rVV10.", "zero_point_term_to_add_eV": {"r²SCAN+rVV10": 0.11}}, {"quantity": "reaction energy before anything leaves", "definition": "The energy of the path's end less that of the reactants apart.", "eV": {"r²SCAN+rVV10": -0.8, "HSE06-D3(BJ)": -0.56, "rev-vdW-DF2": -0.59, "RPBE": -0.26}, "agreement": "The slab's 3 methods with dispersion agree on the sign, and span 0.24 eV, or 30% of r²SCAN+rVV10's value. RPBE, without dispersion, has the same sign as r²SCAN+rVV10.", "zero_point_term_to_add_eV": {"r²SCAN+rVV10": 0.19}}, {"quantity": "desorption energy of what leaves", "definition": "The energy of the products apart less that of the path's end. It includes the surface's relaxation afterwards, and no barrier to it was searched for.", "eV": {"r²SCAN+rVV10": 0.48, "HSE06-D3(BJ)": 0.31, "rev-vdW-DF2": 0.45, "RPBE": 0.31}, "agreement": "The slab's 3 methods with dispersion agree on the sign, and span 0.17 eV, or 35% of r²SCAN+rVV10's value. RPBE, without dispersion, has the same sign as r²SCAN+rVV10.", "zero_point_term_to_add_eV": {"r²SCAN+rVV10": -0.07}}], "notes": ["A separate search over sites and conformers found no product of this equation alone that lies more than 0.05 eV below this path's."], "states": {"about": "All of these are r²SCAN+rVV10's, unless a key names another method. An atom's number is its place in the cell, and a bonded neighbour is any atom within about 1.3 times the sum of the covalent radii, which at a saddle can be a mere contact. Energies count from the surface before the step, with any arriving gas far away. An imaginary wavenumber is from DFT's curvature along a direction that the optimiser's model gave, so its size is roughly a lower limit. Stiff vibrations are the harmonic ones above 1300 cm⁻¹, of the atoms around the reacting bonds alone. A slab's gap and edges are those of the whole thin slab at its k-points, surface states and underside included, so they aren't the material's own. Where a molecule has no bound empty level, its LUMO is a state of its box. The dipole is the whole cell's, and is positive where its positive end is on top. Bader's charges are from VASP's smooth valence density, in basins that critic2 found, and in tests lay up to 0.23 e from those of our DFT code (about 6% of Si's, and 10% of H's). ", "in_order": [{"state": "the surface before the step", "is": "a minimum", "lengths_Å": {"In108–O84": 2.17}, "bonded_neighbours_Å": {"O84": "In93 2.16, In108 2.17, In62 2.19, In96 2.32", "In108": "O87 2.09, O84 2.17, O82 2.29, F126 2.11, F121 2.16, F120 2.24"}, "bader_charges_e": {"O84": -1.27, "In108": 2.05}, "gap_eV": {"r²SCAN+rVV10": 1.51, "HSE06-D3(BJ)": 2.5}, "band_edges_from_the_vacuum_eV": {"r²SCAN+rVV10": {"highest_filled": -7.67, "lowest_empty": -6.16}, "HSE06-D3(BJ)": {"highest_filled": -8.45, "lowest_empty": -5.96}}, "dipole_e_Å": -1.12}, {"state": "the first arriving gas", "is": "a molecule of HF", "lengths_Å": {"F130–H131": 0.92}, "stiff_vibrations_per_cm": [4055], "bonded_neighbours_Å": {"F130": "H131 0.92", "H131": "F130 0.92"}, "bader_charges_e": {"F130": -0.77, "H131": 0.77}, "homo_lumo_gap_eV": {"r²SCAN+rVV10": 9.72, "HSE06-D3(BJ)": 10.73}}, {"state": "the second arriving gas", "is": "a molecule of HF", "lengths_Å": {"F132–H133": 0.92}, "stiff_vibrations_per_cm": [4055], "bonded_neighbours_Å": {"F132": "H133 0.92", "H133": "F132 0.92"}, "bader_charges_e": {"F132": -0.77, "H133": 0.77}, "homo_lumo_gap_eV": {"r²SCAN+rVV10": 9.72, "HSE06-D3(BJ)": 10.73}}, {"state": "the adsorbed complex", "is": "a minimum off the path, the lowest that was found with the gas whole, which may lie at another site", "energy_eV": -1.61, "lengths_Å": {"F132–H131": 4.19, "F130–H131": 1.02, "F132–H133": 1.07, "F132–In108": 2.17, "F130–In93": 2.23}, "stiff_vibrations_per_cm": [1747, 2377], "bonded_neighbours_Å": {"In93": "O81 2.09, O109 2.10, O84 2.15, O74 2.29, F130 2.23, F120 2.56", "In108": "O87 2.11, O84 2.21, O82 2.29, F120 2.16, F132 2.17, F126 2.20", "F130": "H131 1.02, In93 2.23", "H131": "F130 1.02", "F132": "H133 1.07, In108 2.17", "H133": "F132 1.07, F118 1.23"}, "bader_charges_e": {"In93": 1.96, "In108": 2.05, "F130": -0.77, "H131": 0.77, "F132": -0.76, "H133": 0.76, "sum over the atoms from the gas": 0.0}, "gap_eV": {"r²SCAN+rVV10": 1.49, "HSE06-D3(BJ)": 2.48}, "dipole_e_Å": -1.09, "other_bonds_since_the_reactants": "In93–F130, In96–F121, In108–F132 and F118–H133 formed, and In93–F113 and In108–F121 parted"}, {"state": "the path's start", "is": "a minimum", "energy_eV": -1.22, "lengths_Å": {"In108–F130": 2.3, "F132–H131": 1.59, "O84–H133": 2.94, "F130–H131": 0.96, "F132–H133": 1.09, "In108–O84": 2.39}, "other_bonds_since_the_reactants": "In93–F132, In108–F118 and F113–H133 formed, and In93–F113 parted"}, {"state": "the saddle", "is": "a saddle", "energy_eV": -0.39, "lengths_Å": {"In108–F130": 2.23, "F132–H131": 1.48, "O84–H133": 1.83, "F130–H131": 0.97, "F132–H133": 0.96, "In108–O84": 2.36}, "angles_deg": {"H131–F130–In108": 105, "O84–In108–F130": 98, "F130–H131–F132": 162, "H133–F132–H131": 103, "F132–H133–O84": 155, "In108–O84–H133": 90}, "imaginary_wavenumber_per_cm": 225, "stiff_vibrations_per_cm": [3067, 3305], "bonded_neighbours_Å": {"O84": "In93 2.11, In96 2.17, In108 2.36", "In108": "F126 2.12, F121 2.20, F130 2.23, F118 2.28, F120 2.47, O87 2.13, O84 2.36", "F130": "H131 0.97, In108 2.23", "H131": "F130 0.97", "F132": "H133 0.96", "H133": "F132 0.96"}, "bader_charges_e": {"O84": -1.25, "In108": 2.1, "F130": -0.77, "H131": 0.8, "F132": -0.79, "H133": 0.78}, "gap_eV": {"r²SCAN+rVV10": 1.53, "HSE06-D3(BJ)": 2.52}, "dipole_e_Å": -1.07, "other_bonds_since_the_reactants": "In99–F113 and In108–F118 formed, and In62–O84, O82–In108 and In93–F113 parted"}, {"state": "the path's end", "is": "a minimum", "energy_eV": -0.8, "lengths_Å": {"In108–F130": 2.0, "F132–H131": 0.99, "O84–H133": 1.0, "F130–H131": 1.39, "F132–H133": 1.61, "In108–O84": 3.17}, "stiff_vibrations_per_cm": [2723, 3172], "bonded_neighbours_Å": {"O84": "H133 1.00, In96 2.15, In93 2.18", "In108": "F130 2.00, F126 2.08, F118 2.12, F121 2.15, O87 2.12", "F130": "In108 2.00", "H131": "F132 0.99", "F132": "H131 0.99", "H133": "O84 1.00"}, "bader_charges_e": {"O84": -1.32, "In108": 2.08, "F130": -0.71, "H131": 0.78, "F132": -0.8, "H133": 0.69}, "gap_eV": {"r²SCAN+rVV10": 1.55, "HSE06-D3(BJ)": 2.55}, "dipole_e_Å": -1.39, "other_bonds_since_the_reactants": "In93–F116, In99–F113 and In108–F118 formed, and In62–O84, O82–In108, In93–F113 and In108–F120 parted"}, {"state": "the surface after the step", "is": "a minimum", "lengths_Å": {"In108–F130": 1.98, "O84–H133": 1.0, "In108–O84": 3.61}, "stiff_vibrations_per_cm": [3058], "bonded_neighbours_Å": {"O84": "H133 1.00, In93 2.17, In96 2.24, In62 2.41", "In108": "F130 1.98, F126 2.05, F118 2.08, F121 2.14, O87 2.11", "F130": "In108 1.98", "H133": "O84 1.00"}, "bader_charges_e": {"O84": -1.34, "In108": 2.08, "F130": -0.72, "H133": 0.7}, "gap_eV": {"r²SCAN+rVV10": 1.55, "HSE06-D3(BJ)": 2.54}, "band_edges_from_the_vacuum_eV": {"r²SCAN+rVV10": {"highest_filled": -7.59, "lowest_empty": -6.04}, "HSE06-D3(BJ)": {"highest_filled": -8.39, "lowest_empty": -5.85}}, "dipole_e_Å": -1.04, "other_bonds_since_the_reactants": "In99–F113 and In108–F118 formed, and O82–In108, In93–F113 and In108–F120 parted"}, {"state": "the leaving gas", "is": "a molecule of HF", "lengths_Å": {"F132–H131": 0.92}, "stiff_vibrations_per_cm": [4054], "bonded_neighbours_Å": {"H131": "F132 0.92", "F132": "H131 0.92"}, "bader_charges_e": {"H131": 0.77, "F132": -0.77}, "homo_lumo_gap_eV": {"r²SCAN+rVV10": 9.72, "HSE06-D3(BJ)": 10.73}}]}, "structures": {"about": "Positions in Å of the reacting groups and the atoms that hold them, with the vacuum along +z. The minima and saddles are r²SCAN+rVV10's. The slab is periodic in its plane, so two bonded atoms may be printed a cell apart.", "the path's start": "In62 -3.59 10.30 10.06; O84 -3.70 10.24 12.45; O87 -5.40 7.63 12.19; In93 -3.75 12.34 12.81; In96 -1.70 9.42 12.81; In108 -5.52 9.21 13.61; F113 -1.53 10.47 14.64; F118 -6.29 7.30 14.63; F120 -5.62 11.50 13.96; F121 -3.69 8.13 14.26; F126 -7.53 9.46 14.30; F130 -4.96 9.87 15.74; H131 -4.44 10.67 15.63; F132 -3.37 11.72 15.08; H133 -2.46 11.13 14.96", "the saddle": "In62 -3.55 10.31 9.95; O84 -3.55 10.28 13.08; O87 -5.36 7.67 12.24; In93 -3.75 12.37 12.81; In96 -1.54 9.48 12.86; In108 -5.48 9.13 13.79; F113 -1.17 11.03 14.28; F118 -6.40 7.24 14.67; F120 -5.57 11.58 14.09; F121 -3.77 7.93 14.47; F126 -7.50 9.49 14.29; F130 -5.34 9.62 15.96; H131 -4.56 10.18 16.05; F132 -3.33 10.93 15.73; H133 -3.14 10.67 14.82", "the path's end": "In62 -3.53 10.34 9.95; O84 -3.33 10.39 13.10; O87 -5.46 7.59 12.43; In93 -3.76 12.51 12.88; In96 -1.39 9.50 12.89; In108 -5.74 8.67 14.24; F113 -0.96 11.03 14.33; F118 -6.68 6.88 14.88; F120 -5.46 11.80 14.07; F121 -3.84 7.74 14.62; F126 -7.69 9.35 14.37; F130 -5.37 9.71 15.91; H131 -4.23 10.50 15.87; F132 -3.38 10.96 15.62; H133 -3.35 10.45 14.10"}, "notes_on_the_results": {"doubts": ["The ending has many forms. This is the lowest that a search found in this cell, and an adsorbate may bring about a lower one. The slab's highest filled level lies in its lower half, about 0.3 eV inside the upper half's gap.", "On this path In108 moves by 1.2 Å and parts from O84, F120 and O82, so the values include pulling it from its site. The molecule may split more easily in another way.", "By the path's start F113 has already moved by over 1 Å, with In108–F118 formed, and In93–F113 parted. No saddle was located for that, and one may lie higher."]}, "run_times": ["search for the step's paths with the learned potential PET-MAD and D3(BJ) (133 atoms): 4,140 s on 16 vCPUs (Intel Xeon).", "starts for a second search with the learned potential PET-MAD and D3(BJ) (133 atoms): 706 s on 8 vCPUs (AMD EPYC).", "searches for saddles and their ends with a learned potential, and not DFT (133 atoms): 127 s on one shared H100.", "r²SCAN+rVV10 relaxation in VASP, with the learned potential PET-MAD choosing the steps, 8 runs (129 to 133 atoms): 654 to 4,396 s each on 32 vCPUs (AMD EPYC, Intel Xeon).", "r²SCAN+rVV10 single point in VASP, after a rough start in RPBE, 11 runs (129 to 133 atoms): 429 to 1,079 s each on 32 vCPUs (AMD EPYC, Intel Xeon).", "r²SCAN+rVV10 relaxation of a molecule in VASP, with the learned potential PET-MAD choosing the steps, 2 runs (2 atoms): 66 to 112 s each on 8 vCPUs (AMD EPYC, Intel Xeon).", "r²SCAN+rVV10 single point of a molecule in VASP, after a rough start in RPBE, 2 runs (2 atoms): 75 to 94 s each on 8 vCPUs (AMD EPYC, Intel Xeon).", "r²SCAN+rVV10 search for saddles and their ends in VASP, with the learned potential PET-MAD choosing the steps (133 atoms): 12,785 s on 32 vCPUs (AMD EPYC).", "search for the lowest product with the learned potential PET-MAD and D3(BJ), 2 runs (131 to 133 atoms): 645 to 870 s each on 16 vCPUs (AMD EPYC).", "first guesses at the step's saddles with the learned potential PET-MAD and D3(BJ) (131 atoms): 247 s on 16 vCPUs (Intel Xeon).", "relaxations with a learned potential, and not DFT (131 atoms): 54 s on one shared H100.", "checks of the proposed structures with the learned potential PET-MAD and D3(BJ) (131 atoms): 24 s on 8 vCPUs (AMD EPYC).", "rev-vdW-DF2 single point of a molecule in VASP, after a rough start in RPBE, 2 runs (2 atoms): 34 to 41 s each on 8 vCPUs (AMD EPYC).", "RPBE single point of a molecule in VASP, after a rough start in RPBE, 2 runs (2 atoms): 20 to 24 s each on 8 vCPUs (AMD EPYC).", "HSE06-D3(BJ) single point of a molecule in VASP, after a rough start in RPBE, 2 runs (2 atoms): 30 to 35 s each on 8 vCPUs (AMD EPYC).", "rev-vdW-DF2 single point in VASP, after a rough start in RPBE, 5 runs (129 to 133 atoms): 565 to 990 s each on 16 vCPUs (AMD EPYC, Intel Xeon).", "RPBE single point in VASP, after a rough start in RPBE, 5 runs (129 to 133 atoms): 461 to 776 s each on 16 vCPUs (AMD EPYC, Intel Xeon).", "HSE06-D3(BJ) single point in VASP, after a rough start in RPBE, 5 runs (129 to 133 atoms): 1,156 to 3,850 s each on 32 vCPUs (AMD EPYC, Intel Xeon).", "r²SCAN+rVV10 force constants by finite differences in VASP, 5 runs (129 to 133 atoms): 15,435 to 20,915 s each on 32 vCPUs (AMD EPYC, Intel Xeon).", "r²SCAN+rVV10 force constants by finite differences in VASP, 2 runs (2 atoms): 263 to 311 s each on 8 vCPUs (AMD EPYC)."]}